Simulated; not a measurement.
{"property": "hyperfine couplings of a paramagnetic defect, as ESR and ENDOR would see them", "host": "germanium", "formula": "Ge", "defect": "a vacancy of Ge", "symbol": "v_Ge", "charge": -3, "spin_S": "1/2", "method": "Every coupling is calculated by DFT, and not measured, in the plane-wave PAW program VASP 6.6.1 (a patched build), with the tensors as in Szász, Hornos, Marsman and Gali (Phys. Rev. B 88, 075202). Each is under its method's name: the screened hybrid HSE06; DD-PBE0, an unscreened hybrid with a share of 1/ε∞ = 0.065 of exact exchange (with ε∞ from HSE06 in our DFT code); the meta-GGA r²SCAN; or the GGA PBEsol. With less exact exchange a trapped carrier tends to spread further. The cell has 216 sites, on the measured lattice (at 298 K, doi:10.1107/S0021889875010965), with one mean-value k-point, a cutoff of 280 eV and the PAW files Ge_GW. The starting structure and the spin came from an earlier search over sites, shapes and spins, in r²SCAN and HSE06 in our DFT code. HSE06 relaxed it at that spin, aiming at forces under 0.05 eV/Å. Each method was then made self-consistent at that one structure and spin, from HSE06's orbitals. To show the one k-point's error, which is probably smaller in the hybrids, PBEsol was also run on a 2×2×2 Monkhorst–Pack mesh. It leaves out the frozen core's polarisation at Ge. No quadrupole coupling is given for Ge, as the field gradient there depends too much on the PAW file or on spin–orbit coupling. The calculation is scalar-relativistic, with no spin–orbit coupling, and so has no g shift and no orbital term. It has no vibrations either. Nuclear spins, moments and abundances are from EasySpin's table, after Stone (IAEA INDC(NDS)-0658 and 0650).", "lab_check": "For nuclei other than transition-metal guests' own, the method passed its check against 73 measured couplings of 45 centres: HSE06's median error in a coupling's size was 7%, with 65 within 30%. DD-PBE0's was 7%, r²SCAN's 10% and PBEsol's 19%. HSE06's median error in 16 measured quadrupole couplings' sizes was 8%, and 58 of 71 centres had the point group of their source's model. Signs weren't checked, and many of the measured values were read from abstracts or from others' tables. Another 8 measured centres have no finished calculation.", "known_error": "In tests in HSE06 on a few centres, the largest coupling of the atom with the most spin changed by up to 7% in a cell twice as large (5 centres, in SiC, AlN, Si₃N₄ and HfO₂), by up to 3% with a higher cutoff and finer grids (9 centres), and by under 1% when relaxed further (10). In the first two of those tests, weaker couplings changed by up to 11% and 6%. All of those were at the Γ point. For five more centres in smaller cells of InGaZnO₄, In₂O₃ and ZnO, three of them at a mean-value point, the higher cutoff and finer grids changed none by over 4%. In narrower gaps the spin reaches further, and the errors are larger: for Se⁺ in Si, in PBEsol, 512 sites on a mesh changed the nearest Si's coupling by about 20%, and a weaker one by over a factor of two. Each PAW file was tested on a few small radicals or free ions, against all-electron X2C in PySCF in the same functional, with the coupling's operator by our own code. Each isotope below has VASP's error in a for the worst test with s-like spin, and for the worst with pure p or d spin, whose a comes from polarisation alone, where there was such a test. Those errors are percentages of the all-electron HSE06 value, and a positive one lies on the side away from zero. With p or d spin, much of r²SCAN's and PBEsol's difference from HSE06 in a is this error in the core's treatment, so b and the atoms' spins compare the functionals more fairly. The field gradients weren't tested in that way. Quadrupole couplings of B, Zn, Ga, Ge and In may be somewhat off. Searching 61 defects again, with three times the random moves, found a lower state at 7 of their 183 stable charges (4%).", "definitions": "Couplings are for H = S·A·I, with the state's whole spin S, and include the sign of the isotope's magnetic moment. The isotropic part a is the contact term. The axial part b is half of the dipolar principal value of largest size, so an axial tensor has a + 2b along its axis and a − b across it. At g = 2, 28.0 MHz splits a line by 1 mT. Vzz is the electric field gradient's principal value of largest size, and η is |Vxx − Vyy|/|Vzz|. In the methods other than HSE06, b and Vzz are from the principal values whose axes lie nearest to HSE06's. An atom's spin is the net spin, in electrons, of all the space that is nearer to it than to any other atom, so a vacancy's is shared among its neighbours. The parts by angular momentum are those within its PAW sphere, which misses much of a diffuse orbital and can take in some of a neighbour's. Places are in Å from the defect's middle. They and the axes are in the Cartesian frame of the primitive cell below. A small v is a vacancy.", "notes": ["In HSE06 17% of the net spin lies on the half of the cell's atoms that are furthest from the defect and from its main spins, so its couplings probably depend on the cell's size.", "In PBEsol on the mesh a level is partly filled, or a filled one lies above an empty one, so there the state isn't a gapped ground state at this spin.", "In PBEsol the largest coupling of the atom with the most spin differs between the one k-point and the mesh by 25% of the larger, so the other methods' values may be rough too."], "structure_in_HSE06": {"in_words": "A 4-fold site of Ge is empty.", "atoms_as_element_x_y_z_spin": ["Ge -1.10 -1.11 1.10 0.01", "Ge 1.14 -1.18 -1.11 0.01", "Ge -1.15 1.22 -1.09 0.13", "Ge 1.12 1.23 1.15 0.18"]}, "spin_on_all_atoms_by_element": {"HSE06": {"Ge": 1.0}, "DD-PBE0": {"Ge": 1.0}, "r²SCAN": {"Ge": 1.0}, "PBEsol": {"Ge": 1.0}, "PBEsol on the mesh": {"Ge": 1.0}}, "isotopes": {"⁷³Ge": {"I": "9/2", "γ/2π_MHz/T": -1.49, "Q_barn": -0.19, "natural_abundance_percent": 7.73, "tests_on_radicals": {"with s-like spin": {"all_electron_a_in_HSE06_MHz": -209, "VASP's_error_percent": {"HSE06": 1, "r²SCAN": -2, "PBEsol": 1}}, "with pure p spin": {"all_electron_a_in_HSE06_MHz": -60.2, "VASP's_error_percent": {"HSE06": -3, "r²SCAN": -14, "PBEsol": 0}}, "VASP's_error_in_b_in_HSE06_percent": 1}}}, "about_the_shells": "No symmetry was imposed on the runs. The approximate point group has those of the crystal's operations that keep the nearby atoms within 0.07 Å (0.2 Å in a flexible network, if its bonds match), and the main spins and their couplings within 15%, in HSE06 or on a mesh if one was run. Spins and tensors are averaged over it, since the supercell and its k-point often have less symmetry than the defect. Where they split like nuclei by more than that, the group found is too low. A shell is the nuclei of one element that lie about as far from the defect's middle and whose principal values match within about 5% of the largest, by symmetry or by chance. Its values are their mean, and its place, neighbours and axis are those of one of them. Only the defect's own atoms, those with the most spin and the most strongly coupled are given, and none that lies nearly as close to the defect's image in the next cell. The values are for one frozen structure, whose spin can be gathered on fewer atoms than ESR finds. A real centre that hops or tunnels between like distortions shows their average, and one on another of the host's sites may differ.", "approximate_point_group": "C1", "shells": [{"nucleus": "⁷³Ge", "count": 1, "role": "the one with the most spin in HSE06", "place_Å": "1.12 1.23 1.15", "neighbours": "3 Ge at 2.49 to 2.53 Å", "spin_on_each_atom": {"HSE06": 0.18, "DD-PBE0": 0.14, "r²SCAN": 0.161, "PBEsol": 0.119, "PBEsol on the mesh": 0.095}, "spin_in_its_sphere_in_HSE06": {"s": 0.049, "p": 0.071}, "isotropic_a_MHz": {"HSE06": -183, "DD-PBE0": -142, "r²SCAN": -160, "PBEsol": -122, "PBEsol on the mesh": -91.7}, "axial_b_MHz": {"HSE06": -7.5, "DD-PBE0": -5.66, "r²SCAN": -6.89, "PBEsol": -4.63}, "principal_values_in_HSE06_MHz": [-198, -176, -174], "axis_of_b_in_HSE06": "0.57 0.57 0.59"}, {"nucleus": "⁷³Ge", "count": 1, "place_Å": "-1.15 1.22 -1.09", "from_the_nearest_atom_with_the_most_spin_Å": 3.19, "neighbours": "3 Ge at 2.49 to 2.54 Å", "spin_on_each_atom": {"HSE06": 0.126, "DD-PBE0": 0.099, "r²SCAN": 0.113, "PBEsol": 0.084, "PBEsol on the mesh": 0.068}, "spin_in_its_sphere_in_HSE06": {"s": 0.038, "p": 0.046, "d": 0.001}, "isotropic_a_MHz": {"HSE06": -144, "DD-PBE0": -110, "r²SCAN": -127, "PBEsol": -92.6, "PBEsol on the mesh": -70.3}, "axial_b_MHz": {"HSE06": -4.97, "DD-PBE0": -3.72, "r²SCAN": -4.55, "PBEsol": -2.98, "PBEsol on the mesh": -2.35}, "principal_values_in_HSE06_MHz": [-153, -139, -138], "axis_of_b_in_HSE06": "0.59 -0.57 0.57"}, {"nucleus": "⁷³Ge", "count": 1, "caution": "Some of these results are doubtful; see the notes after them.", "place_Å": "-2.71 0.04 -2.71", "from_the_nearest_atom_with_the_most_spin_Å": 5.57, "neighbours": "4 Ge at 2.46 to 2.54 Å", "spin_on_each_atom": {"HSE06": 0.065, "DD-PBE0": 0.054, "r²SCAN": 0.06, "PBEsol": 0.048, "PBEsol on the mesh": 0.033}, "spin_in_its_sphere_in_HSE06": {"s": 0.007, "p": 0.031, "d": 0.001}, "isotropic_a_MHz": {"HSE06": -25.1, "DD-PBE0": -20.0, "r²SCAN": -24.5, "PBEsol": -18.1, "PBEsol on the mesh": -12.1}, "axial_b_MHz": {"HSE06": -3.41, "DD-PBE0": -2.84, "r²SCAN": -3.23, "PBEsol": -2.48, "PBEsol on the mesh": -1.59}, "principal_values_in_HSE06_MHz": [-31.9, -22.0, -21.4], "axis_of_b_in_HSE06": "0.60 0.50 0.63", "notes_on_the_results": {"caution": ["Between the one k-point and the mesh, PBEsol differs by over a third in this shell's largest hyperfine coupling, so every method is rough there."]}}, {"nucleus": "⁷³Ge", "count": 1, "caution": "Some of these results are doubtful; see the notes after them.", "place_Å": "2.72 0.03 2.71", "from_the_nearest_atom_with_the_most_spin_Å": 2.53, "neighbours": "4 Ge at 2.46 to 2.53 Å", "spin_on_each_atom": {"HSE06": 0.063, "DD-PBE0": 0.053, "r²SCAN": 0.057, "PBEsol": 0.046, "PBEsol on the mesh": 0.032}, "spin_in_its_sphere_in_HSE06": {"s": 0.007, "p": 0.029, "d": 0.002}, "isotropic_a_MHz": {"HSE06": -22.6, "DD-PBE0": -18.3, "r²SCAN": -22.0, "PBEsol": -16.5, "PBEsol on the mesh": -10.9}, "axial_b_MHz": {"HSE06": -3.27, "DD-PBE0": -2.67, "r²SCAN": -3.03, "PBEsol": -2.31, "PBEsol on the mesh": -1.47}, "principal_values_in_HSE06_MHz": [-29.1, -19.7, -18.9], "axis_of_b_in_HSE06": "0.62 -0.48 0.63", "notes_on_the_results": {"caution": ["Between the one k-point and the mesh, PBEsol differs by over a third in this shell's largest hyperfine coupling, so every method is rough there."]}}, {"nucleus": "⁷³Ge", "count": 1, "place_Å": "4.18 1.39 4.18", "from_the_nearest_atom_with_the_most_spin_Å": 4.31, "neighbours": "4 Ge at 2.45 to 2.49 Å", "spin_on_each_atom": {"HSE06": 0.037, "DD-PBE0": 0.033, "r²SCAN": 0.035, "PBEsol": 0.03, "PBEsol on the mesh": 0.021}, "spin_in_its_sphere_in_HSE06": {"s": 0.003, "p": 0.02, "d": 0.001}, "isotropic_a_MHz": {"HSE06": -9.47, "DD-PBE0": -7.44, "r²SCAN": -9.79, "PBEsol": -6.81, "PBEsol on the mesh": -4.99}, "axial_b_MHz": {"HSE06": -2.23, "DD-PBE0": -1.99, "r²SCAN": -2.18, "PBEsol": -1.79, "PBEsol on the mesh": -1.17}, "principal_values_in_HSE06_MHz": [-13.9, -7.38, -7.1], "axis_of_b_in_HSE06": "0.60 0.48 0.64"}, {"nucleus": "⁷³Ge", "count": 1, "place_Å": "-4.19 1.39 -4.18", "from_the_nearest_atom_with_the_most_spin_Å": 7.53, "neighbours": "4 Ge at 2.45 to 2.48 Å", "spin_on_each_atom": {"HSE06": 0.032, "DD-PBE0": 0.028, "r²SCAN": 0.031, "PBEsol": 0.026, "PBEsol on the mesh": 0.018}, "spin_in_its_sphere_in_HSE06": {"s": 0.003, "p": 0.017, "d": 0.001}, "isotropic_a_MHz": {"HSE06": -8.35, "DD-PBE0": -6.45, "r²SCAN": -8.74, "PBEsol": -5.89, "PBEsol on the mesh": -4.12}, "axial_b_MHz": {"HSE06": -1.94, "DD-PBE0": -1.7, "r²SCAN": -1.88, "PBEsol": -1.52, "PBEsol on the mesh": -0.98}, "principal_values_in_HSE06_MHz": [-12.2, -6.54, -6.28], "axis_of_b_in_HSE06": "0.64 -0.45 0.63"}, {"nucleus": "⁷³Ge", "count": 1, "place_Å": "-2.73 -2.74 0.07", "from_the_nearest_atom_with_the_most_spin_Å": 5.63, "neighbours": "4 Ge at 2.46 to 2.52 Å", "spin_on_each_atom": {"HSE06": 0.016, "DD-PBE0": 0.015, "r²SCAN": 0.017, "PBEsol": 0.015, "PBEsol on the mesh": 0.02}, "spin_in_its_sphere_in_HSE06": {"s": 0.002, "p": 0.009}, "isotropic_a_MHz": {"HSE06": -7.04, "DD-PBE0": -5.9, "r²SCAN": -7.71, "PBEsol": -5.5, "PBEsol on the mesh": -5.96}, "axial_b_MHz": {"HSE06": -0.99, "DD-PBE0": -0.93, "r²SCAN": -1.02, "PBEsol": -0.88, "PBEsol on the mesh": -1.01}, "principal_values_in_HSE06_MHz": [-9.01, -6.09, -6.02], "axis_of_b_in_HSE06": "0.58 0.46 0.67"}, {"nucleus": "⁷³Ge", "count": 1, "place_Å": "0.08 -2.76 -2.75", "from_the_nearest_atom_with_the_most_spin_Å": 5.68, "neighbours": "4 Ge at 2.46 to 2.51 Å", "spin_on_each_atom": {"HSE06": 0.017, "DD-PBE0": 0.017, "r²SCAN": 0.018, "PBEsol": 0.016, "PBEsol on the mesh": 0.014}, "spin_in_its_sphere_in_HSE06": {"s": 0.002, "p": 0.01}, "isotropic_a_MHz": {"HSE06": -5.62, "DD-PBE0": -4.57, "r²SCAN": -6.38, "PBEsol": -4.22, "PBEsol on the mesh": -3.47}, "axial_b_MHz": {"HSE06": -1.12, "DD-PBE0": -1.09, "r²SCAN": -1.17, "PBEsol": -1.04, "PBEsol on the mesh": -0.73}, "principal_values_in_HSE06_MHz": [-7.85, -4.54, -4.47], "axis_of_b_in_HSE06": "0.52 0.49 0.70"}], "agreement_between_methods": {"about": "Each is against HSE06. The overlap is 1 − Σ|s − s′|/Σ(|s| + |s′|) over all atoms, and is 1 where their spins are the same. The counts and the mean are over the shells above that have a principal value of 5 MHz or more in HSE06, and the mean is of the changes' sizes, in the principal value whose axis lies nearest to that of HSE06's largest.", "DD-PBE0": {"overlap_of_the_atoms'_spins": 0.9, "shells_with_the_same_sign_of_a": "8 of 8", "same_strongest_shell": true, "mean_change_in_the_largest_principal_value_percent": 19}, "r²SCAN": {"overlap_of_the_atoms'_spins": 0.94, "shells_with_the_same_sign_of_a": "8 of 8", "same_strongest_shell": true, "mean_change_in_the_largest_principal_value_percent": 7}, "PBEsol": {"overlap_of_the_atoms'_spins": 0.83, "shells_with_the_same_sign_of_a": "8 of 8", "same_strongest_shell": true, "mean_change_in_the_largest_principal_value_percent": 27}}, "host_crystal": {"space_group": "Fd-3m", "primitive_cell_Å": ["0.0000 2.8289 -2.8289", "-2.8285 -2.8288 0.0000", "0.0000 2.8289 2.8289"], "supercell_matrix": [[3, 6, 3], [3, 0, 3], [3, 0, -3]], "nearest_image_Å": 17}, "run_times": ["a rough start in PBEsol or PBEsol+U, an HSE06 relaxation, and the couplings in HSE06 and then in the three other methods, and in PBEsol on a mesh, in VASP (215 atoms): 5,768 s on 32 vCPUs (Intel Xeon)."]}